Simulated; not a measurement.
{"formula": "NiZr6Cl15", "space_group": "Im-3m", "property": "band gap", "method": {"name": "HSE06, without phonons or spin–orbit coupling", "program": "The DFT code, with its own PAW data", "known_error": "In our tests on 44 magnetic insulators of 3d metals, HSE06 missed the measured gap, mostly an edge of absorption, by 0.7 eV on average, and was usually too wide."}, "notes": ["HSE06 can hold up moments and open a false gap in a compound that is really a metal, as many with one d electron or a mixed valence are.", "The remaining notes are on the crystal's structure and ground state.", "Without a U, r²SCAN can turn an insulating oxide or halide with moments into a metal.", "r²SCAN can give a metal moments that are too large, or that the real one lacks, and can choose the wrong order."], "caution": "The crystal's structure or ground state is in some doubt; see the notes after the results.", "structure": {"cell": {"a": 10.272}, "sites": [["Ni", "2a", 0, 0, 0], ["Zr", "12e", 0.2416, 0, 0], ["Cl", "6b", 0, 0.5, 0.5], ["Cl", "24h", 0, 0.2476, 0.2476]], "relaxed_in": "r²SCAN", "starting_structure": "a calculated one from the Materials Project"}, "values": {"band_gap_eV": 0.26, "gap_type": null, "least_direct_gap_eV": null, "sizes_of_the_largest_moments_within_atomic_spheres_μB": {"Ni": 0.36, "Zr": 0.12}}, "ground_state": {"method": "r²SCAN", "program": "dft", "energy_above_hull_meV_per_atom": 0, "band_gap_eV": 0.0, "magnetic_order": "ferromagnetic", "kind_of_order_is_decided_in_this_method": false}, "notes_on_the_results": {"notes": ["By itself the majority spin has a gap of 0.26 eV, and the minority spin one of 1.51.", "The band edges were sought over the whole zone, but the least direct gap wasn't.", "HSE06's state is the lowest that the DFT code found in a search among other orbitals, spin states and valences, in the ground state's cell and magnetic order.", "It lies 5.7 meV per atom below the state that HSE06 reaches without a search, which has no gap.", "Its electrons have less symmetry than the structure, which wasn't relaxed in that state.", "A distortion would probably widen the gap.", "The search can miss a lower state, and doesn't try orders of the charges or orbitals that need a larger cell.", "The gap is from a k-mesh of 27 points, and changes by under 1% on one of 64.", "The remaining notes are on the crystal's structure and ground state.", "The magnetic order is undecided, since the lowest states are too close to rank with confidence.", "The ground state's Fermi level lies about 0.2 eV above a gap of about 0.9 eV, with 1 electron between them for every 22 atoms."]}, "run_times": {"this_property": ["HSE06 single point (22 atoms, 3×3×3 k-mesh, spin-polarised): 26 s on 16 vCPUs (Intel Xeon).", "HSE06 search for a lower state of the electrons (22 atoms, 3×3×3 k-mesh, spin-polarised): 20 min on 16 vCPUs (Intel Xeon).", "HSE06 single point with a search for the band edges (22 atoms, 3×3×3 k-mesh, spin-polarised): 29 s on 16 vCPUs (Intel Xeon).", "HSE06 single point with a search for the band edges, on a denser k-mesh (22 atoms, 4×4×4 k-mesh, spin-polarised): 97 s on 16 vCPUs (Intel Xeon).", "Together these used 5.9 vCPU-hours."]}}